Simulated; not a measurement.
{"formula": "Ba2InSn3", "space_group": "Fmmm", "property": "optical response and colour of a metal", "method": {"name": "r²SCAN", "program": "dft", "known_error": "In our tests on 21 metals, its reflectance near 633 nm missed the measured one by 4 percentage points in the median, but by 19 to 28 in copper, TiN and AuAl₂, and in an earlier test by 38 in VN."}, "notes": ["The spectrum is that of independent particles, without local fields or spin–orbit coupling. The free electrons' damping isn't calculated, but taken as 0.1 eV. The transitions between bands are smeared by 0.1 eV, and their lifetimes, which would smooth peaks and dips, are left out.", "A reflectance is a flat surface's at normal incidence, and the colour is that of its mirror reflection in daylight. They and ε are means over polarisations. The film is free-standing and has that mean ε, and the sunlight is AM1.5G. The sphere is far smaller than the wavelength, and a value for a range is a mean over photon energy. The dip is the lowest clear local minimum from 390 to 750 nm, and its place is only rough.", "The lowest plasmon is taken as the first energy at which ε₁ rises through zero with an ε₂ under 2, or under 5 if that zero is sharp. The strongest peak of energy loss can lie far higher. Over 8 eV ε₁ often grazes zero, so the plasmon can be many eV wide, and another zero could have counted. Its energy hasn't been tested against measurement."], "caution": "The crystal's structure or ground state is in some doubt; see the notes after the results.", "values": {"unscreened_plasma_energy_of_free_electrons_eV": 3.42, "least_unscreened_plasma_energy_over_polarisations_eV": 1.82, "polarisation_of_plasmon_and_onset": "along b", "lowest_plasmon_eV": 10.22, "interband_onset_eV": null, "reflectance_percent": {"450 nm": 43, "550 nm": 46, "633 nm": 47, "650 nm": 47}, "permittivity_at_633_nm": {"ε1": 1.6, "ε2": 17}, "dip_in_reflectance": {"wavelength_nm": 480, "reflectance_percent": 42}, "interband_ε2": {"0.5 eV": 24, "0.75 eV": 28, "1 eV": 23, "1.25 eV": 16, "1.5 eV": 13, "2 eV": 17, "3 eV": 11, "5 eV": 5.7}, "colour_CIELAB": {"L*": 73, "a*": 2, "b*": 3, "C*": 4}, "sunlight_absorbed_by_an_opaque_piece_percent": 50, "daylight_through_a_10_nm_film_percent": 32, "width_of_hyperbolic_range_eV": 0.0, "absorption_of_a_small_sphere_in_water_um2_per_um3": {"400 to 700 nm": 16, "700 to 1350 nm": 8.8}, "mean_interband_ε2_from_800_to_2500_nm": 21}, "structure": {"cell": {"a": 10.066, "b": 10.26, "c": 16.671}, "sites": [["Ba", "8f", 0.25, 0.25, 0.25], ["Ba", "8g", 0.2422, 0, 0], ["In", "8i", 0, 0, 0.3353], ["Sn", "8i", 0, 0, 0.165], ["Sn", "16m", 0, 0.2435, 0.4143]], "relaxed_in": "r²SCAN", "starting_structure": "a calculated one from the Alexandria database"}, "ground_state": {"method": "r²SCAN", "program": "dft", "energy_above_hull_meV_per_atom": 89, "magnetic_order": "none"}, "notes_on_the_results": {"notes": ["The free electrons' plasma energy is 3.42 eV (1.8 along a, 4.8 along b and 3.0 along c). The plasmon is given for light polarised along b, where the crystal conducts best. With the transitions between bands, the lowest plasmon lies at 10.22 eV, where that polarisation's ε₁ rises through zero and ε₂, with the free electrons' part, is 0.28.", "Up to 8 eV, the mean ε₂ of the transitions between bands has a local peak of 17 at 2.0 eV. For light polarised along b, the ε₂ of the transitions between bands is already over 1 at 0.3 eV, the lowest energy that is looked at, so no onset is given. A clear window, in which it stays under 1 just above the plasmon, is looked for only where the plasmon lies under 5 eV.", "At 633 nm, by axis, ε is 3.4 + 6.9i along a, −5.5 + 19i along b and 6.9 + 25i along c. Depending on the polarisation, it reflects 30% along a, 59% along b and 54% along c, a contrast of 29 points.", "Between 0.5 and 5 eV, a small sphere of it in water absorbs with its most prominent peak at 1.52 eV, where its cross-section for each volume is 12 μm² per μm³ and ε is −0.09 + 5.9i for the polarisation that absorbs most. By 5 eV that cross-section has risen further, to 96. The sphere's plasmon needs ε₁ near −3.5 and a small ε₂.", "From 1.03 eV to 5.33 eV, ε₁ is negative for one polarisation and positive for another, and that is the widest of several such stretches. But to count as hyperbolic it has to be larger in size than ε₂ in both, and no such range is 0.05 eV wide. Within that stretch it comes nearest at 3.78 eV, where ε is 4.5 + 7.1i along a, −4.6 + 7.5i along b and −5.4 + 8.6i along c.", "The remaining notes are on the crystal's structure and ground state.", "Another structure of this formula, one from Alexandria in space group Cm, lies 63 meV per atom below the crystal."]}, "run_times": {"this_property": ["r²SCAN single point with independent-particle optics (12 atoms, 147 k-points, 212 bands, k·p interpolation between the k-points): 3.6 min on 4 vCPUs (Intel Xeon)."]}}